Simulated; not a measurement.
{"formula": "La5Ge2As", "space_group": "I4/mcm", "property": "magnetic moments under pressure", "method": {"name": "r²SCAN, from cells of slightly less and more volume with the shape and atoms relaxed, at 0 K", "program": "dft", "known_error": "In our tests of r²SCAN on three strongly magnetic metals, the net moment's fall with pressure was within 12% of the measured one in two of them, but three times too small in YFe₂, and in 29 crystals whose d ln m/d ln V was 1 or more, another meta-GGA found no magnetic order in half, and typically differed by a factor of two in the rest."}, "notes": ["The remaining notes are on the crystal's structure and ground state.", "r²SCAN can give a metal moments that are too large, or that the real one lacks, and can choose the wrong order."], "caution": "The crystal's structure or ground state is in some doubt; see the notes after the results.", "structure": {"cell": {"a": 8.13, "c": 13.911}, "sites": [["La", "4c", 0, 0, 0], ["La", "16l", 0.1693, 0.6693, 0.1479], ["Ge", "8h", 0.3714, 0.8714, 0], ["As", "4a", 0, 0, 0.25]], "relaxed_in": "r²SCAN", "starting_structure": "a calculated one from the Alexandria database"}, "values": {"log_moment_slope_with_log_volume": 2.4, "hydrostatic_bulk_modulus_GPa": 44.1}, "ground_state": {"method": "r²SCAN", "program": "dft", "energy_above_hull_meV_per_atom": 91, "magnetic_order": "antiferromagnetic", "kind_of_order_is_decided_in_this_method": false}, "notes_on_the_results": {"notes": ["With 2% less and more volume (steps of 0.02 in ln V), and the shape and atoms relaxed, in the same magnetic order, the pressure changes by +0.97 and −0.80 GPa, which is a bulk modulus of 44.1 GPa. Each 1% of volume changes a by 0.26% and c by 0.49%.", "The integral of the spin density's size, which is 0.28 μB per atom, changes by −4.90% when squeezed and by +4.71% when stretched, so d ln m/d ln V is 2.40.", "The remaining notes are on the crystal's structure and ground state.", "The magnetic order is undecided, since the lowest states are too close to rank with confidence."]}, "run_times": {"this_property": ["r²SCAN relaxation in a fixed cell, 7 runs (32 atoms, 100 k-points, spin-polarised): from 78 s (2 steps) to 3.3 min (4 steps) on 16 vCPUs (Intel Xeon), summing to 17 min."]}}